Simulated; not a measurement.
{"formula": "Ba8In2P", "space_group": "C2/m", "property": "Bader charges", "method": {"name": "r²SCAN, with Bader's analysis of the density", "program": "our DFT code", "known_error": "In our tests on over 100 crystals, our DFT code's and VASP's mean charges of an element differed by 0.01 e in the median, and by about 0.3 e at most, in perchlorates, where our DFT code's match a calculation with all the electrons."}, "notes": ["Sites are numbered by element in the order of the structure's list, and are given only where an element's atoms differ by 0.05 e or more.", "A Bader charge is not an oxidation state: in a salt it's usually smaller, and in an alloy it also counts how the atoms share the space.", "Our own script averages the atoms' charges, and gives any maximum of the density on a bond between two like atoms of a non-metal or metalloid to those atoms.", "Electrons between the atoms, as in an electride, count as an atom's unless the density has a maximum there."], "caution": "The crystal's structure or ground state is in some doubt; see the notes after the results.", "values": {"mean_charges_e": {"Ba": 0.78, "In": -2.03, "P": -1.95}, "charges_of_unlike_sites_e": {"Ba1": 0.33, "Ba2": 0.91, "Ba3": 0.93, "Ba4": 0.97}, "mean_basin_volumes_Å3": {"Ba": 49.8, "In": 68.6, "P": 44.6}, "electrons_outside_the_atoms_per_formula_unit": 0.27}, "structure": {"cell": {"a": 28.531, "b": 4.575, "c": 9.074, "beta": 86.08}, "sites": [["Ba", "4i", 0.1279, 0, 0.4667], ["Ba", "4i", 0.1118, 0, -0.0501], ["Ba", "4i", 0.2609, 0, 0.2246], ["Ba", "4i", 0.4897, 0, 0.7637], ["In", "4i", 0.3354, 0, 0.816], ["P", "2a", 0, 0, 0]], "relaxed_in": "r²SCAN", "starting_structure": "a calculated one from the Alexandria database"}, "ground_state": {"method": "r²SCAN", "program": "our DFT code", "energy_above_hull_meV_per_atom": 53, "magnetic_order": "antiferromagnetic"}, "notes_on_the_results": {"notes": ["The density has maxima away from the nuclei, whose 0.27 electrons per formula unit belong to no atom.", "The remaining notes are on the crystal's structure and ground state.", "The crystal's relaxation moved far from the starting structure.", "DFT often gives a metal weak moments that the real one lacks, so this one's may not be real.", "In its magnetic order, a distortion shifts atoms by up to 0.05 Å, which is averaged out in the structure that is given."]}, "run_times": {"this_property": ["Our DFT code, r²SCAN single point with Bader charges, with its SCF unconverged (22 atoms, 90 k-points, spin-polarised): 13 min on 16 vCPUs (Intel Xeon).", "Our DFT code, r²SCAN single point with Bader charges (22 atoms, 90 k-points, spin-polarised): 12 min on 32 vCPUs (Intel Xeon).", "Together these used 10 vCPU-hours."]}}